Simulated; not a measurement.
{"formula": "CoRuRh2", "space_group": "Pmmm", "property": "plasma frequency and Fermi velocity", "method": {"name": "r²SCAN", "program": "The DFT code and BoltzTraP2 26.3.1", "known_error": "In our tests on 28 metals, its plasma frequencies missed the measured ones by 13% in the median and were mostly too high, most of all in the magnets Fe and FeSn, at 1.7 and 2.6 times the measured."}, "notes": ["BoltzTraP2 interpolated the bands from 2210 irreducible k-points. The sums over the Fermi surface are at 300 K, without spin–orbit coupling. The plasma frequency is Drude's, unscreened. All electrons are taken to have one mean free path λ, which isn't calculated. Correlations that make electrons heavier are left out.", "These are the figures of the magnetic order that is given, and can change much with that order.", "The remaining notes are on the crystal's structure and ground state.", "r²SCAN puts the magnetic metals Cr, Fe and Co too low in energy beside many of their compounds, so one that has been made can seem unstable, most of all where that element is among its competing phases.", "r²SCAN can give a metal moments that are too large, or that the real one lacks, and can choose the wrong order."], "structure": {"cell": {"a": 2.66, "b": 3.741, "c": 5.254}, "sites": [["Co", "1a", 0, 0, 0], ["Ru", "1c", 0, 0, 0.5], ["Rh", "2t", 0.5, 0.5, 0.2458]], "relaxed_in": "r²SCAN", "starting_structure": "a calculated one from the Alexandria database"}, "values": {"plasma_frequency_eV": 5.15, "rms_fermi_velocity_1e5_m_per_s": 3.64, "resistivity_times_mean_free_path_1e-16_ohm_m2": 7.39, "lowest_plasma_frequency_eV": 3.96, "highest_plasma_frequency_eV": 6.66, "resistivity_times_mean_free_path_along_best_axis_1e-16_ohm_m2": 4.87, "resistivity_times_mean_free_path_along_worst_axis_1e-16_ohm_m2": 11.2}, "ground_state": {"method": "r²SCAN", "program": "dft", "energy_above_hull_meV_per_atom": 92, "magnetic_order": "antiferromagnetic"}, "notes_on_the_results": {"notes": ["The plasma frequency is 6.66 eV along a, 4.42 along b and 3.96 along c, with a root mean square of 5.15. On their own k-mesh, these sums have 1.00 states per eV and atom at the Fermi level.", "The resistivity times λ is 4.87 × 10⁻¹⁶ Ω m² along a, 9.01 along b and 11.2 along c, with a harmonic mean of 7.39."]}, "run_times": {"this_property": ["r²SCAN single point with band energies, 12 runs (8 atoms, 2,090 k-points, spin-polarised): from 28 s to 92 s (both of those: bands at 320 k-points) on 16 vCPUs, summing to 12 min.", "BoltzTraP2, band interpolation and Boltzmann transport, 4 runs (8 atoms, 28 bands): from 9 s (140 irreducible k-points) to 46 s (2,210 irreducible k-points) on 4 vCPUs (Intel Xeon), summing to 81 s.", "Together these used 3.2 vCPU-hours."]}}